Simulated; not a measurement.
{"compound": "Zr(BH4)4", "formula": "H16B4Zr", "g_per_mol": 150.6, "ligands_with_charges_guessed_from_their_bond_lengths": {"BH4": "[BH4-], bound by 1 B and 3 H"}, "crystal": "The start is a measured structure (at 100 K, Rude et al., 2012, doi:10.1021/jp306665a; COD 1508533). As it's used here, it's in P-43m and is made of molecules, with 1 H16B4Zr in a primitive cell.", "method": "Plane-wave PAW DFT in VASP 6.6.1, at 520 eV, without spin–orbit coupling. rev-vdW-DF2 relaxed the crystal, with its cell and in its starting symmetry unless a mode at Γ proved clearly unstable, and the free molecule. r²SCAN-D4, r²SCAN+rVV10 and, in all but the dearest crystals, PBE0-D4 are single points on those structures. The compound is taken to stay this crystal and to evaporate whole: melting, other crystal forms, the loss of a ligand and decomposition weren't calculated, so a value doesn't show that it can be sublimed. Each molecule is in a cube that keeps it over 9 Å from its images, with a dipole correction. The crystal's k-mesh is 3×3×3 for its energies, in a primitive cell of 5.8×5.8×5.8 Å. PBE0's exact exchange is cut off at 7 Å in both phases. No larger or smaller molecule was tried in the vapour. Every method shares rev-vdW-DF2's harmonic vibrations. The crystal has no thermal expansion or disorder, which overstates the entropy of sublimation and the pressure. The gas is ideal, with one conformer and any mirror image. Above its melting point the real pressure is the liquid's, which is lower. The vibrations come from finite differences, of 0.015 Å in the gas and 0.015 Å in the crystal, in a cell of 168 atoms at one k-point, with Phonopy and no dipole–dipole correction. Imaginary modes count as real, and none as under 8 cm⁻¹. By our own approximation, each group that can turn has a weak further spring, so that its entropy tends to a free rotor's and doesn't grow without limit.", "known_errors": ["In a check against measurements, rev-vdW-DF2 met our marks for enthalpies and temperatures, but missed our mark for changes between like compounds. They're mostly halides, carbonyls, cyclopentadienyls and β-diketonates, with no amide or alkoxide. Some vibrations, single points and gases' shapes were redone after its first scores.", "On 69 measured crystals the enthalpy's mean error was 13% in rev-vdW-DF2, 13% in r²SCAN-D4, 19% in r²SCAN+rVV10 and 11% in PBE0-D4, with biases of +8%, +3%, +17% and +3%. Part of that is the measurements', as two of one compound differ by 13% on average, in the 39 that have several. In rev-vdW-DF2 the change between 92 like pairs was off by 14 kJ/mol (81% of its mean size), with the right sign in 40 of the 53 changes of 10 kJ/mol or more.", "On 29, the kelvins at which a measured pressure is reached were off by 8%, 12%, 8% and 12%, in that order of methods, and the pressures by a mean 1.0, 1.6, 1.0 and 1.7 powers of ten. For the 16 metal-organics, hypothetical packings included, log10 of the calculated pressure over the measured one averaged +1.2, +1.9, +0.1 and +2.4, and 9 M(acac)3's entropies of sublimation were 12 to 20% too high, which r²SCAN+rVV10's high enthalpies offset.", "Hypothetical packings were off by 24% in 25 enthalpies and 15% in 6 temperatures, in rev-vdW-DF2. The worst temperature, ZrBr4's, was off by -44%.", "A second DFT program, our DFT code, repeated 44 early crystals' static energies on the same structures. It differed by a mean 1.5% in r²SCAN+rVV10, but was always lower in rev-vdW-DF2: by 4 to 7% for compounds with carbon, and by up to 18% for halides.", "In small crystals, 680 eV (six tested) or finer grids (five) moved the static energies by 0.6% at most. Another 3 Å on the least vacuum and the mesh's least repeat (eleven) moved them by up to 0.3%, or 2% in SbI3. A larger cell for the vibrations moved six crystals' entropies by up to 1.6%, and their lowest optical modes by up to 7%, but in 39 whose first cell had forces of over 0.04 eV/Å it moved the entropy by up to 6%, and in 17 of those a low mode by 10 to 58%. ", "For a random 30 early molecules of over 35 atoms, a longer search of the gas's shapes, from another seed, gained at most 0.6 kJ/mol (0.3% of the static energy). "], "spin": {"net_unpaired_electrons": "0", "about": "No other spin of the crystal's own molecule was calculated."}, "sublimation": [{"change": "Zr(BH4)4, crystal → Zr(BH4)4, gas", "static_energy_kJ_per_mol": {"rev-vdW-DF2": 64.9, "r²SCAN-D4": 45.1, "r²SCAN+rVV10": 53.8, "PBE0-D4": 49.7, "range": "19.8 kJ/mol, 37% of their mean size"}, "enthalpy_at_298_K_kJ_per_mol": {"rev-vdW-DF2": 60.7, "r²SCAN-D4": 40.9, "r²SCAN+rVV10": 49.6, "PBE0-D4": 45.5, "range": "19.8 kJ/mol, 40% of their mean size"}, "entropy_at_298_K_and_1_bar_J_per_mol_K": 154, "zero_point_change_kJ_per_mol": -1.2}], "vapour_pressure_over_the_crystal": {"°C": [-25, 25, 75], "log10_Pa": {"r²SCAN-D4": [4.4, 5.9, 6.9], "r²SCAN+rVV10": [2.6, 4.3, 5.6], "PBE0-D4": [3.5, 5.1, 6.2]}, "K_at_which_it_is_133_Pa_(1_Torr)": {"rev-vdW-DF2": 291, "r²SCAN-D4": 197, "r²SCAN+rVV10": 238, "PBE0-D4": 218, "range": "94 K, 40% of their mean size"}}, "parts_of_the_first_static_energy_kJ_per_mol": {"parting_the_rigid_molecules_in_rev-vdW-DF2": 66.9, "their_relaxing_in_the_gas_in_rev-vdW-DF2": -2.0, "the_D4_term_of_r²SCAN-D4": 32.7, "the_D4_term_of_PBE0-D4": 58.7}, "in_rev-vdW-DF2": {"mean_bonds_Å": {"measured": {"Zr–B": 2.312}, "relaxed_crystal": {"Zr–B": 2.311}, "gas": {"Zr–B": 2.312}}, "crystal": {"density_g_per_cm3": 1.283, "short_contacts_between_molecules_Å": {"H···H": 2.48, "B···H": 3.29, "B···B": 4.11}, "lowest_optical_modes_at_Γ_cm-1": "20i 20i 20i 72 215 215 215 222 222 281 281 281", "space_group": "P-43m", "hall_symbol": "P -4 2 3", "cell_Å_and_degrees": [5.797, 5.797, 5.797, 90.0, 90.0, 90.0], "fractional_sites": "Zr 0.0000 0.0000 0.0000; B 0.7699 0.7699 0.7699; H 0.6509 0.6509 0.6509; H 0.9818 0.7388 0.7388"}, "gas": {"Zr(BH4)4": {"search": "The learned potential OrbMol-v2 relaxed 16 shaken starts, with any groups turned, and no other isomer tried. DFT relaxed the shape that it has in the crystal's start, and the potential's lowest. They ended within 0.3 kJ/mol.", "ligand_atoms_at_bonding_distance": "Zr has 4 B and 12 H", "dipole_D": 0.0, "symmetry_within_0.3_Å": {"symmetry_number": 12, "is_chiral": true}, "lowest_modes_cm-1": "198 198 200 200 200 217 286 286 286 504 504 504", "structure_Å": "Zr 0.000 0.000 0.000; B -1.007 -1.501 -1.440; B 1.264 1.505 -1.217; B -1.625 1.139 1.186; B 1.368 -1.143 1.471; H -1.528 -2.277 -2.184; H 1.916 2.283 -1.845; H -2.464 1.727 1.798; H 2.075 -1.733 2.231; H -1.471 -1.531 -0.277; H 0.224 -1.685 -1.302; H -1.117 -0.307 -1.801; H 1.496 1.532 0.014; H 0.028 1.689 -1.316; H 1.441 0.312 -1.553; H -1.852 1.074 -0.045; H -0.484 1.650 1.277; H -1.477 -0.050 1.550; H 1.153 0.045 1.804; H 1.827 -1.074 0.307; H 0.232 -1.653 1.341"}}}, "doubts": ["Some of these results are doubtful; see the notes after them."], "notes_on_the_results": {"doubts": ["The crystal has an imaginary mode, of 174i cm⁻¹, so the entropy is less sure, and a lower structure may lie near."]}, "run_times": ["r²SCAN single point on a molecule, to choose its spin, in VASP (21 atoms): 40 s on 16 vCPUs (AMD EPYC).", "rev-vdW-DF2 relaxation of a crystal and its cell in VASP (21 atoms): 32 s on 16 vCPUs (Intel Xeon).", "rev-vdW-DF2 force constants of a crystal by finite differences in VASP (168 atoms): 574 s on 16 vCPUs (AMD EPYC).", "phonons and free energies from the force constants, in Phonopy (21 atoms): 3 s on 4 vCPUs (AMD EPYC).", "single points on a crystal, up to r²SCAN+rVV10, in VASP (21 atoms): 62 s on 16 vCPUs (AMD EPYC).", "single points on a crystal, up to PBE0, in VASP (21 atoms): 143 s on 16 vCPUs (AMD EPYC).", "rev-vdW-DF2 single point on a molecule in its crystal's shape, in VASP (21 atoms): 64 s on 16 vCPUs (AMD EPYC).", "a search of a molecule's shapes, with the learned potential OrbMol-v2 (21 atoms): 24 s on 8 vCPUs (AMD EPYC).", "rev-vdW-DF2 relaxation of a molecule in VASP, 2 runs (21 atoms): 154 to 823 s each on 16 vCPUs (AMD EPYC, Intel Xeon).", "rev-vdW-DF2 force constants of a molecule by finite differences in VASP (21 atoms): 532 s on 16 vCPUs (AMD EPYC).", "single points on a molecule, up to r²SCAN+rVV10, in VASP (21 atoms): 212 s on 16 vCPUs (AMD EPYC).", "single points on a molecule, up to PBE0, in VASP (21 atoms): 79 s on 16 vCPUs (AMD EPYC)."]}